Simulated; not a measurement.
{"formula": "RbAgUS3", "space_group": "Cmcm", "property": "surface energy and band edges", "of": {"face": "(0 1 0)", "termination": "Rb, with 2 S at 1.93 Å beneath it as cut"}, "method": {"name": "r²SCAN+rVV10 on a slab", "program": "dft", "known_error": "Magnets with a gap are untested, and on ten faces of other crystals ionisation energies were on average 0.8 eV too low in r²SCAN and 0.4 eV off in HSE06, and up to 1.7 and 1.1 too low."}, "notes": ["The slab was started in the crystal's magnetic order, and no other was tried at the face.", "Its f electrons can settle in other orbitals than the crystal's, which isn't checked directly. In our tests that moved a metal's surface energy by about 0.1 J/m², and made an oxide's far too high.", "The moments are sizes, for each element's outermost atoms, however deep those lie. Each is within a sphere whose radius is about 0.4 of its atom's shortest bond, so a change in that bond at the face changes the value by that alone.", "The cut isn't flat, but goes round some atoms.", "The cut breaks 18.5 Rb–S (3.32 to 3.48 Å) bonds per nm², for the two new faces together.", "The slab's atoms weren't shaken in DFT, so any distortion that orders the orbitals at the face may have been missed. In our tests with a U on six faces whose ions have a choice of orbitals, shaking lowered two surface energies, by 12 and 23%.", "The slab is bare and stoichiometric. A learned potential (PET-OMat) chose its cut and starting positions, from which r²SCAN+rVV10 relaxed it, with its middle held. A reconstruction may have been missed.", "The remaining notes are on the crystal's structure and ground state.", "A partly filled 5f shell has several states in r²SCAN, and a calculation can end in one that is up to 0.1 eV per atom above the lowest, with another gap and another ranking of the magnetic orders.", "The ground state's moments on uranium are the spins alone, without the orbital moments that spin–orbit coupling brings. The real moments on uranium, and their order, may be quite different, or they may vanish.", "r²SCAN puts the filled 5f levels of uranium too high and the empty ones too low, so the real gap may be much wider than r²SCAN's.", "r²SCAN+rVV10 can choose the wrong magnetic order, or give one to a crystal that really has none."], "caution": "The crystal's structure or ground state is in some doubt; see the notes after the results.", "values": {"surface_energy_J_per_m2": 0.5, "ionisation_energy_eV": 2.51, "electron_affinity_eV": 2.1, "tensile_surface_stress_averaged_over_directions_N_per_m": 0.2, "outer_atoms_move_out_from_slab_middle_A": {"Rb": -0.36}, "moment_within_spheres_of_topmost_atoms_μB": {"U": 1.94}, "their_moment_within_spheres_in_the_crystal_μB": {"U": 1.93}}, "structure": {"cell": {"a": 4.108, "b": 14.315, "c": 10.503}, "sites": [["Rb", "4c", 0, 0.2587, 0.25], ["Ag", "4c", 0, 0.5461, 0.25], ["U", "4a", 0, 0, 0], ["S", "4c", 0, 0.9408, 0.25], ["S", "8f", 0, 0.376, 0.5401]], "relaxed_in": "r²SCAN+rVV10", "starting_structure": "a measured one from the Crystallography Open Database", "slab": {"atoms": 36, "thickness_A": 21.5, "surface_cell": {"a": 4.11, "b": 10.5, "gamma": 90.0}}}, "ground_state": {"method": "r²SCAN+rVV10", "program": "dft", "energy_above_hull_meV_per_atom": 0, "magnetic_order": "antiferromagnetic"}, "notes_on_the_results": {"notes": ["A calculation of the band edges in HSE06 failed.", "Spin–orbit coupling is left out, which can narrow the gap, and move a band edge by up to about 1 eV if that has U character.", "Another cut of this face gives 0.46 J/m².", "The remaining notes are on the crystal's structure and ground state.", "In its magnetic order, a distortion shifts atoms by up to 0.01 Å, which is averaged out in the structure that is given."]}, "run_times": {"this_property": ["The learned potential PET-OMat, first guess at the structure, which DFT may not use (12 atoms): 9 s on 4 vCPUs (AMD EPYC).", "The learned potential PET-OMat, screening and relaxations of candidate slabs, 4 runs (at most 96 atoms): from 49 s (1 face) to 6.0 min (16 faces) on 16 vCPUs (AMD EPYC), summing to 10 min.", "r²SCAN+rVV10 relaxation in a fixed cell, 13 runs (spin-polarised, cell with vacuum): from 45 s (24 atoms, 18 k-points, 5 steps) to 8.0 min (36 atoms, 45 k-points, 4 steps) on 16 vCPUs (AMD EPYC), summing to 48 min.", "r²SCAN+rVV10 single point, 21 runs (spin-polarised): from 31 s (12 atoms, 112 k-points) to 15 min (36 atoms, 112 k-points, cell with vacuum) on 16 vCPUs (AMD EPYC), summing to 1.9 h.", "r²SCAN+rVV10 single point with band energies, 4 runs (spin-polarised): from 14 s (12 atoms, 81 k-points, bands at 1 k-point) to 14 min (36 atoms, 112 k-points, bands at 35 k-points, cell with vacuum) on 16 vCPUs (AMD EPYC), summing to 24 min.", "r²SCAN+rVV10 single point with band energies (12 atoms, 24 k-points, bands at 1 k-point, spin-polarised): 24 s on 4 vCPUs (AMD EPYC).", "HSE06 single point with band energies, 2 runs (12 atoms, 24 k-points, bands at 5 k-points, spin-polarised): 12 to 13 min each on 16 vCPUs (AMD EPYC).", "PBEsol+U single point, 2 runs (12 atoms, 10 k-points, spin-polarised): 16 to 90 s each on 4 vCPUs (AMD EPYC).", "PBEsol+U search for the lowest filling of the orbitals (12 atoms, 10 k-points, spin-polarised, light settings): 4.6 min on 4 vCPUs (AMD EPYC).", "Together these used 59 vCPU-hours.", "These runs were for 7 cuts of its faces together."]}}